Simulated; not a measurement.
{"formula": "SrZnGe", "space_group": "P6_3/mmc", "property": "band gap", "method": {"name": "HSE06, without phonons or spin–orbit coupling", "program": "dft", "known_error": "In our tests HSE06 closed several narrow gaps, of up to 0.3 eV, and an optical one of 0.75 eV. A zero can also be false where the real crystal has a lower symmetry."}, "caution": "The crystal's structure or ground state is in some doubt; see the notes after the results.", "values": {"band_gap_eV": 0.0}, "structure": {"cell": {"a": 4.309, "c": 18.337}, "sites": [["Sr", "2a", 0, 0, 0], ["Sr", "2b", 0, 0, 0.25], ["Zn", "4f", "1/3", "2/3", 0.1252], ["Ge", "4f", "1/3", "2/3", 0.6235]], "relaxed_in": "r²SCAN", "starting_structure": "a calculated one from the Alexandria database"}, "ground_state": {"method": "r²SCAN", "program": "dft", "energy_above_hull_meV_per_atom": 15, "band_gap_eV": 0.0, "magnetic_order": "none"}, "notes_on_the_results": {"notes": ["The remaining notes are on the crystal's structure and ground state.", "The crystal lies 15 meV per atom above another structure of this formula, one built by analogy with a form of SrZnSi, in space group P6_3/mmc too but with its atoms arranged differently."]}, "run_times": {"this_property": ["HSE06 single point with band energies (12 atoms, 98 k-points, bands at 3 k-points): 45 s on 16 vCPUs (AMD EPYC)."]}}